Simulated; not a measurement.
{"material": "amorphous SiO₂/largely crystalline HfO₂ with an oxide layer of Ga, at 3.6×10¹⁴ cations/cm²", "family": "thinner and thicker dipole layers between amorphous silica and largely crystalline hafnia", "design": {"dopant": "Ga", "codopant": null, "share": 50, "cations": 4}, "added_cations_1e14_per_cm2": {"Ga": 3.63}, "method": "Learned potentials made this structure. NEP89 quenched the two films, and PET-MAD relaxed them, and then, with every mass set to 25 u, melted the middle of the stack at 5000 K, held it at 3200 K for 4.5 ps, cooled it to 1400 K in 9 ps and then to 100 K, and relaxed it. r²SCAN at 500 eV (PAW, Γ point, dipole correction) then relaxed it for up to 12 steps, towards 0.12 eV/Å. Atoms tagged 0 stayed where the potentials put them, and those tagged 2 moved as one body. The undoped stacks' and crystalline oxides' values were calculated beforehand in the DFT code, with the same PAW files. A threshold shift is the vacuum step of a blank, which is the same stack with a layer of HfO₂, less this stack's. The blank's layer has as many cations as this one. What HSE06 adds to the blank is taken from a blank with eight. No cell was tested for whether bonds still join the silica to the hafnia.", "check_against_measurements": "At this dose the method failed its check. With La, Al and Y, mean shifts from the blank were 0.165 V off, where predicting no shift gives 0.166, though the three came out in the measured order. From the stack with no layer, which wasn't the check's zero, they were 0.05 V off. The measured values were interpolated or scaled from other doses, and the other elements and quantities are unchecked at this one. No measured shift was compared for Ga.", "limits": "There is no silicon channel, gate metal or fixed charge, and the layer was put at the interface by hand. The potentials have no explicit long-range electrostatics. PET-MAD's energies favour large dipoles more than r²SCAN's do, so it probably exaggerates differences between layers. The slab's free faces can set its gap. The melt's height is fixed by an assumed volume for each oxide, which the added thickness mostly repeats.", "note": "This is one small glass. Its step scatters from glass to glass by 0.6 to 1.2 V, depending on the layer, so only the mean of many is a prediction. A state's shares are as the DFT code divides it among the atoms, and another division would give other shares.", "zero_of_the_shifts": "The blank only adds HfO₂ to HfO₂, which should shift nothing, yet its vacuum step lies 0.21 ± 0.05 V from that of the stack with no layer, for an unknown cause. So the zero of these shifts is unsure by about that much, and those from the blank were mostly more negative than the measured ones.", "threshold_shift_of_all_cells_V": {"mean": 0.1, "standard_error": 0.074, "cells": 126, "mean_from_the_stack_with_no_layer": 0.311}, "r2SCAN": {"vacuum_step_hafnia_less_silica_eV": -0.322, "slab_gap_eV": 3.521, "highest_filled_state_shares": {"O": 0.96, "Si": 0.0, "Hf": 0.04, "Ga": 0.0}, "lowest_empty_state_shares": {"O": 0.53, "Si": 0.07, "Hf": 0.04, "Ga": 0.35}, "threshold_shift_V": -0.948, "largest_force_left_eV_per_angstrom": 0.111, "dopants": {"Ga": {"effective_coordination_number": 4.13, "oxygen_bond_angstrom": 1.87, "share_of_its_oxygens_on_Si": 0.82, "share_of_its_oxygens_on_Hf": 0.47}}, "Si_O_Si_bridges": 37, "oxygens_on_one_Si": 22, "O_O_bonds": 0}, "structure_from_the_learned_potentials": {"cell_angstrom": [10.5, 10.5, 28.0], "elements": "O O Si Si O O O O O Si O O O Si Si Si O O Si O Si O O Si O Si O Si O O O O O O O Si Si O Si O Si Si Si O O O Si Si O Si O O O O Si O O Si O O O O O O Si O O O O O Si O Hf O O O O Hf Hf Hf O O O O O Hf O Hf O Hf O O O O Hf Hf O O Hf O O O Hf Hf Hf O O O O Hf O O Hf O O Hf Hf O O O O O O O O Hf O Hf O O O O Hf O O O Hf Hf O Hf O O Hf O O O O Ga Ga O Ga O Ga O", "tags": "0101110001010011111010110011101101100000001000010100000110111011010100112212122211112121211122221212111212221122211211221221111211121221222112121111111111", "positions_angstrom": [[4.548, 9.423, 6.47], [9.835, 3.454, 9.548], [1.286, 8.733, 9.08], [0.351, 2.256, 10.04], [5.458, 6.239, 16.557], [3.722, 1.553, 11.028], [8.358, 1.677, 8.641], [8.595, 7.397, 7.934], [8.01, 4.345, 7.746], [3.989, 5.412, 10.162], [7.079, 8.586, 5.981], [10.185, 0.993, 10.795], [4.397, 6.359, 8.857], [4.321, 5.8, 7.361], [8.897, 7.032, 14.291], [2.043, 2.093, 15.273], [9.293, 8.984, 10.26], [8.875, 6.569, 12.766], [7.714, 6.451, 11.657], [0.946, 1.65, 8.623], [9.362, 7.572, 9.376], [2.76, 8.645, 8.392], [6.002, 1.497, 9.887], [2.651, 6.923, 17.663], [8.089, 6.135, 5.755], [7.242, 4.876, 6.401], [8.676, 8.636, 14.326], [4.533, 2.237, 9.887], [6.124, 10.28, 13.895], [6.336, 0.711, 5.499], [6.683, 7.79, 12.023], [4.656, 6.014, 11.522], [6.229, 2.314, 7.538], [7.478, 6.554, 15.097], [3.346, 3.662, 12.574], [0.662, 1.818, 7.012], [0.393, 9.435, 6.405], [3.767, 2.085, 8.472], [6.037, 2.273, 5.94], [2.039, 2.406, 6.436], [8.977, 3.139, 8.21], [6.831, 1.205, 8.539], [2.039, 9.447, 11.987], [0.237, 0.528, 6.106], [6.647, 10.227, 7.918], [4.456, 2.57, 5.8], [3.451, 2.866, 7.055], [9.772, 10.066, 11.391], [1.895, 8.942, 5.963], [1.97, 4.252, 11.883], [9.952, 2.892, 6.927], [6.951, 3.549, 5.429], [3.434, 4.455, 7.337], [9.718, 8.455, 5.812], [8.378, 7.651, 6.347], [2.443, 5.171, 10.556], [1.254, 2.974, 11.163], [3.227, 8.516, 6.818], [7.751, 3.173, 14.836], [4.775, 3.907, 10.169], [2.665, 0.097, 12.827], [3.613, 6.975, 6.49], [3.427, 5.663, 18.366], [1.116, 5.028, 12.997], [6.135, 9.835, 6.42], [8.466, 6.553, 10.244], [0.512, 7.299, 9.256], [3.485, 1.6, 14.751], [0.296, 9.447, 8.018], [5.799, 5.492, 6.795], [5.766, 6.304, 14.991], [1.558, 9.574, 10.418], [1.477, 0.11, 21.041], [5.312, 8.864, 20.562], [0.397, 9.463, 12.55], [0.108, 0.114, 22.514], [4.185, 3.459, 17.626], [9.314, 1.86, 22.142], [1.476, 7.11, 21.04], [9.314, 8.858, 22.144], [1.748, 2.002, 16.906], [8.978, 2.202, 17.577], [6.558, 0.244, 18.947], [10.195, 6.586, 15.036], [5.357, 7.113, 22.52], [10.098, 10.295, 14.623], [8.169, 0.11, 22.57], [7.503, 7.169, 17.255], [2.589, 1.86, 20.758], [2.283, 4.107, 17.293], [7.59, 5.157, 17.486], [10.485, 4.279, 16.259], [0.109, 7.113, 22.515], [8.168, 3.61, 22.569], [4.061, 8.859, 22.145], [6.725, 7.11, 21.046], [0.234, 9.592, 16.298], [0.061, 5.366, 20.557], [0.308, 1.709, 18.448], [7.837, 1.86, 20.758], [8.386, 0.556, 15.365], [3.651, 8.151, 17.467], [8.627, 3.79, 16.464], [1.476, 3.61, 21.041], [5.094, 9.111, 18.433], [8.168, 7.109, 22.571], [5.357, 0.112, 22.519], [7.838, 5.361, 20.757], [1.24, 3.503, 18.893], [5.153, 1.854, 18.419], [7.839, 8.859, 20.758], [5.357, 3.612, 22.52], [4.061, 5.36, 22.146], [5.566, 2.277, 13.07], [2.05, 6.057, 16.398], [4.062, 1.859, 22.147], [6.572, 1.537, 14.696], [6.262, 7.102, 18.877], [0.062, 8.864, 20.558], [5.311, 5.365, 20.563], [1.467, 7.39, 18.694], [0.108, 3.611, 22.513], [2.916, 3.611, 22.569], [8.577, 10.395, 12.426], [9.381, 0.021, 18.588], [7.868, 0.283, 17.37], [6.263, 1.541, 16.7], [6.726, 0.109, 21.047], [6.372, 3.49, 18.983], [9.14, 7.817, 17.927], [2.981, 8.137, 12.054], [2.917, 0.11, 22.569], [5.396, 4.161, 12.492], [0.061, 1.865, 20.556], [2.59, 8.86, 20.754], [1.359, 0.089, 18.935], [9.313, 5.36, 22.143], [6.725, 3.61, 21.046], [5.31, 1.865, 20.562], [5.443, 5.141, 18.375], [4.049, 0.244, 18.358], [2.916, 7.11, 22.568], [0.206, 8.979, 18.276], [2.589, 5.36, 20.756], [5.453, 4.931, 14.26], [6.658, 9.062, 17.036], [0.745, 1.421, 14.551], [0.922, 5.197, 14.85], [4.631, 7.586, 12.491], [2.212, 3.754, 15.224], [3.694, 1.611, 12.871], [7.044, 5.018, 11.801], [7.313, 9.25, 13.111], [5.071, 7.527, 14.23]]}, "structure_after_r2SCAN": {"cell_angstrom": [10.5, 10.5, 28.0], "elements": "O O Si Si O O O O O Si O O O Si Si Si O O Si O Si O O Si O Si O Si O O O O O O O Si Si O Si O Si Si Si O O O Si Si O Si O O O O Si O O Si O O O O O O Si O O O O O Si O Hf O O O O Hf Hf Hf O O O O O Hf O Hf O Hf O O O O Hf Hf O O Hf O O O Hf Hf Hf O O O O Hf O O Hf O O Hf Hf O O O O O O O O Hf O Hf O O O O Hf O O O Hf Hf O Hf O O Hf O O O O Ga Ga O Ga O Ga O", "tags": "0101110001010011111010110011101101100000001000010100000110111011010100112212122211112121211122221212111212221122211211221221111211121221222112121111111111", "positions_angstrom": [[4.548, 9.423, 6.47], [9.831, 3.44, 9.551], [1.286, 8.733, 9.08], [0.337, 2.235, 10.045], [5.437, 6.021, 16.528], [3.699, 1.512, 11.001], [8.358, 1.677, 8.641], [8.595, 7.397, 7.934], [8.01, 4.345, 7.746], [3.989, 5.386, 10.155], [7.079, 8.586, 5.981], [10.175, 0.958, 10.787], [4.397, 6.359, 8.857], [4.321, 5.8, 7.361], [8.88, 6.842, 14.254], [2.017, 1.894, 15.226], [9.274, 8.961, 10.244], [8.814, 6.248, 12.779], [7.706, 6.281, 11.607], [0.946, 1.65, 8.623], [9.364, 7.546, 9.377], [2.76, 8.645, 8.392], [5.996, 1.488, 9.881], [2.643, 6.69, 17.614], [8.089, 6.135, 5.755], [7.242, 4.876, 6.401], [8.695, 8.447, 14.175], [4.522, 2.214, 9.881], [6.074, 10.106, 13.762], [6.336, 0.711, 5.499], [6.704, 7.627, 11.998], [4.644, 5.946, 11.531], [6.229, 2.314, 7.538], [7.467, 6.438, 15.097], [3.355, 3.606, 12.544], [0.662, 1.818, 7.012], [0.393, 9.435, 6.405], [3.767, 2.085, 8.472], [6.037, 2.273, 5.94], [2.039, 2.406, 6.436], [8.977, 3.139, 8.21], [6.831, 1.205, 8.539], [2.033, 9.351, 11.977], [0.237, 0.528, 6.106], [6.647, 10.227, 7.918], [4.456, 2.57, 5.8], [3.451, 2.866, 7.055], [9.772, 10.028, 11.38], [1.895, 8.942, 5.963], [1.981, 4.21, 11.873], [9.952, 2.892, 6.927], [6.951, 3.549, 5.429], [3.434, 4.455, 7.337], [9.718, 8.455, 5.812], [8.378, 7.651, 6.347], [2.441, 5.124, 10.533], [1.241, 2.939, 11.168], [3.227, 8.516, 6.818], [7.729, 2.935, 14.786], [4.759, 3.877, 10.132], [2.699, -0.007, 12.788], [3.613, 6.975, 6.49], [3.402, 5.42, 18.311], [1.15, 4.988, 13.0], [6.135, 9.835, 6.42], [8.525, 6.492, 10.241], [0.512, 7.299, 9.256], [3.487, 1.456, 14.719], [0.296, 9.447, 8.018], [5.799, 5.492, 6.795], [5.764, 6.174, 14.978], [1.56, 9.558, 10.417], [1.453, -0.149, 20.992], [5.288, 8.605, 20.513], [0.393, 9.376, 12.518], [0.085, -0.145, 22.465], [4.148, 3.203, 17.592], [9.29, 1.601, 22.092], [1.452, 6.851, 20.991], [9.29, 8.6, 22.095], [1.716, 1.779, 16.849], [8.982, 1.936, 17.495], [6.552, 0.001, 18.889], [10.184, 6.452, 15.019], [5.333, 6.854, 22.471], [10.05, 10.119, 14.571], [8.145, -0.149, 22.52], [7.526, 6.906, 17.262], [2.565, 1.601, 20.708], [2.255, 3.874, 17.26], [7.54, 4.889, 17.423], [10.421, 4.099, 16.193], [0.086, 6.854, 22.465], [8.145, 3.352, 22.519], [4.037, 8.6, 22.096], [6.702, 6.851, 20.997], [0.116, 9.394, 16.263], [0.038, 5.107, 20.508], [0.287, 1.455, 18.406], [7.813, 1.602, 20.709], [8.318, 0.326, 15.289], [3.655, 7.904, 17.43], [8.598, 3.537, 16.42], [1.453, 3.351, 20.991], [5.105, 8.856, 18.384], [8.144, 6.85, 22.522], [5.334, -0.147, 22.47], [7.814, 5.102, 20.708], [1.224, 3.248, 18.847], [5.122, 1.602, 18.378], [7.816, 8.601, 20.709], [5.334, 3.353, 22.471], [4.037, 5.101, 22.097], [5.551, 2.15, 13.032], [2.037, 5.844, 16.342], [4.038, 1.6, 22.098], [6.525, 1.334, 14.657], [6.252, 6.848, 18.842], [0.038, 8.606, 20.508], [5.287, 5.106, 20.514], [1.463, 7.15, 18.646], [0.085, 3.353, 22.463], [2.892, 3.352, 22.519], [8.58, 10.326, 12.426], [9.349, -0.235, 18.56], [7.855, 0.043, 17.319], [6.234, 1.301, 16.654], [6.702, -0.15, 20.998], [6.35, 3.232, 18.925], [9.16, 7.497, 17.97], [2.956, 8.028, 12.036], [2.893, -0.149, 22.52], [5.398, 4.034, 12.432], [0.038, 1.606, 20.506], [2.566, 8.602, 20.705], [1.34, -0.16, 18.878], [9.289, 5.101, 22.093], [6.701, 3.352, 20.997], [5.286, 1.607, 20.513], [5.419, 4.887, 18.331], [4.052, -0.024, 18.301], [2.892, 6.851, 22.518], [0.177, 8.732, 18.251], [2.565, 5.102, 20.707], [5.531, 4.827, 14.171], [6.699, 8.794, 17.0], [0.729, 1.22, 14.496], [0.913, 5.055, 14.853], [4.613, 7.498, 12.512], [2.15, 3.551, 15.184], [3.703, 1.512, 12.845], [7.0, 4.858, 11.6], [7.326, 9.109, 13.036], [5.044, 7.401, 14.244]]}, "run_times": ["melt and quench of 2 cells with the learned potential PET-MAD, 64 runs (154 atoms): 1,950 to 4,652 s each on 4 vCPUs (AMD EPYC, Intel Xeon).", "r²SCAN relaxation, 128 runs (154 atoms): 86 to 663 s each on 16 vCPUs (AMD EPYC, Intel Xeon).", "HSE06 single point, 4 runs (154 atoms): 330 to 685 s each on 16 vCPUs (AMD EPYC, Intel Xeon)."]}